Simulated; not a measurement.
{"film": "amorphous In–Zn oxide (In:Zn = 1:1)", "defect": "one H in an oxygen vacancy", "method": "Plane-wave PAW DFT in VASP 6.6.1, with the potentials In_d, Ga_d_GW, Zn, O and H, at 450 eV, in a periodic amorphous cell of about 72 metal atoms, made self-consistent at the one k-point (¼, ¼, ¼). Each run begins with a rough one in PBEsol, which in a charged cell gives a BRMIX warning, as it starts from neutral atoms. Every run is a single point at a structure that r²SCAN relaxed in our DFT code, in a cell that a learned potential had quenched. A defect's structure is a minimum from a search about one site. It needn't be the lowest there, nor its charge the stable one. The cell has one defect for about 100 O, and a uniform background cancels any charge. Its O are matched to the perfect film's by the least movement, which also names any vacant site, and a distance from the defect is from the nearest of that site and its H. r²SCAN and LAK are meta-GGAs, and HSE06 is a screened hybrid. A hyperfine coupling, as ESR or ENDOR sees it, is between the cell's one unpaired electron and a nucleus, with the atoms at rest, scalar relativity and no spin–orbit coupling. It has an isotropic (Fermi contact) part and a dipolar one, and its principal values include both. The core's polarisation is included for O, and left out for the metals. The nuclear g-factors are 5.586 for ¹H, −0.758 for ¹⁷O, 1.231 for ¹¹⁵In, 1.344 for ⁶⁹Ga and 0.350 for ⁶⁷Zn, from PySCF's table. An atom's spin is that within its own sphere, so the atoms' spins add up to less than one, and H's small sphere holds only about 37% of a neutral H atom's. The spread is the share of the atoms over which the spin lies, by the participation ratio of their spins' sizes. The pattern's standard deviation is that in field of all the ESR lines together, resolved splittings included, from the couplings of all the cell's In, Ga and H, taken as those isotopes, over all directions, at a g of 2 and in a much greater field. It isn't one line's width, and where one nucleus gives most of it, ESR may see separate lines. In, Ga and Zn count as bonded to O within 2.65, 2.35 and 2.5 Å, and to H within 2.45, 2.2 and 2.25, and H to O within 1.3.", "film's_making": "The film is modelled by 7 cubic, periodic and stoichiometric cells of 162 atoms, with no surface and no hydrogen of their own. A learned potential cooled each from a melt, at 10 K/ps from 1,900 to 700 K, at no pressure. 5 more of this film's cells were dropped for beginning to crystallise. r²SCAN relaxed the cells to zero pressure, though a cube keeps a shear stress of about 1 GPa, and aged them: it put a vacancy (neutral, and +2) or a proton at each O, or a hydride beside each metal atom, relaxed, undid that and relaxed again, and kept any form that was over 0.04 eV lower with no O–O or metal–metal bond. A wider search can still find lower ones. A sputtered or ALD film isn't made so, and its structure may differ.", "known_errors": "Such a form is almost never the stable one, and many sites have none. Of about 2,100, 99% lay over the mean of the two neighbouring charges in HSE06, and a neutral H atom by 1.7 to 3.2 eV. In eight small radicals in r²SCAN, each element's largest principal values were on average within 3% of those of PySCF with all electrons. In another, whose spin lies in a p orbital of O, r²SCAN's isotropic part there was 50% too large, and HSE06's 4%. At a Zn with spin in its d shell, the core's term that is left out can exceed the isotropic coupling. In six defects' cells in r²SCAN, four k-points moved the largest isotropic coupling by at most 3%, though in three the gap closed, so a larger cell, which wasn't tried, might not hold the electron so. LAK's and HSE06's values are at r²SCAN's structure, and would differ at their own. No second code has repeated a film.", "lab_check": "Against the largest principal values at ten nuclei, of interstitial Zn in ZnSe, H in CaF₂, muonium in MgO and the radicals ZnH, GaO and InO, HSE06's median miss was 5%, with eight within 30%, which passes our bars of 15% and three quarters. r²SCAN's was 5%, and LAK's 6%. But the only Ga and In among them, in GaO and InO, were 46 and 68% too small in HSE06, 30 and 44% in r²SCAN, and 10 and 12% in LAK. We found no measured coupling of a vacancy, or in a film.", "series": "Hyperfine couplings: single H atoms in oxygen vacancies in amorphous In–Zn oxide (In:Zn = 1:1)", "cell": {"name": "cell 1, site 74", "atoms_with_no_defect": "In36 Zn36 O90", "side_Å": 12.82, "film's_density_g/cm³": 6.32}, "charge": "0", "hydrogen_is": "H on metal", "metals_about_the_vacant_site_in_the_perfect_film": "In2Zn", "atoms_within_4_Å_of_the_defect_or_described_below,_by_their_numbers_in_this_cell,_xyz_in_Å": "the vacant site: 0.04 0.29 -2.69; H 161: 0.00 0.00 0.00; In 10: -0.04 1.21 -1.28; Zn 48: 1.19 -1.61 0.58; Zn 61: -1.61 0.60 -4.01; In 20: 1.52 -0.11 -4.33; O 115: 1.60 -0.20 1.78; O 139: 0.25 -2.41 -0.87; O 91: -0.13 0.81 -5.26; O 143: -2.45 1.15 -0.85; O 148: 0.08 -1.85 -4.67; O 90: -2.63 -0.85 -3.47; O 122: 2.32 -1.64 -3.07; In 28: 0.09 0.66 2.94; O 142: 2.21 1.94 -0.76; In 29: -2.74 0.55 1.20; O 81: 2.56 1.57 -3.83; In 30: 0.48 -2.81 -2.82; O 153: -1.62 -0.63 2.74; O 158: 0.97 2.49 2.06; In 16: 2.74 1.49 1.30; O 159: -1.67 2.09 2.13; O 106: -0.42 3.27 -0.96; O 73: 0.36 -2.96 1.94; O 74: -1.30 3.47 -3.94; Zn 36: 3.51 1.59 -2.16; O 99: -3.58 -1.15 0.31; O 133: 3.05 -2.33 0.21; Zn 59: -0.41 -3.89 0.09; In 26: -3.70 -0.63 -1.71; In 32: -0.69 3.73 1.18; O 137: -2.76 1.64 -5.20", "electrons": "one more than O²⁻, OH⁻, H⁻ and H₂ need", "spin's_spread": {"r²SCAN": 0.044, "LAK": 0.042, "HSE06": 0.036}, "atom_with_the_most_spin_in_its_sphere": {"r²SCAN": "In 10", "LAK": "In 10", "HSE06": "In 10"}, "nuclei,_which_are_any_H_and_the_atoms_with_the_most_spin_or_contact_density": [{"nucleus": "¹H of atom 161", "neighbours_(and_how_many_O_each_metal_has)": "In at 1.76 Å (3 O), Zn at 2.09 Å (4 O); nearest O at 2.40 and 2.58 Å", "spin_in_s,_p_and_d": {"r²SCAN": "0.062 0.000 0.000", "LAK": "0.058 0.000 0.000", "HSE06": "0.060 0.000 0.000"}, "isotropic_coupling_MHz": {"r²SCAN": 244, "LAK": 226, "HSE06": 229}, "principal_values_MHz": {"r²SCAN": [242, 244, 245], "LAK": [224, 226, 227], "HSE06": [227, 230, 230]}}, {"nucleus": "¹¹⁵In of atom 10", "neighbours": "O at 2.12, 2.43 and 2.45 Å; H at 1.76 Å; nearest metal Zn at 3.09 Å", "from_the_defect_Å": 1.69, "in_the_perfect_film": "O at 2.02, 2.15, 2.18, 2.24 and 2.30 Å; nearest metal Zn at 3.10 Å", "moved_from_there_Å": 0.42, "spin_in_s,_p_and_d": {"r²SCAN": "0.070 0.128 0.003", "LAK": "0.078 0.136 0.000", "HSE06": "0.084 0.129 0.005"}, "isotropic_coupling_MHz": {"r²SCAN": 2146, "LAK": 2416, "HSE06": 2324}, "principal_values_MHz": {"r²SCAN": [2015, 2020, 2402], "LAK": [2281, 2288, 2679], "HSE06": [2187, 2193, 2592]}}, {"nucleus": "¹⁷O of atom 91", "neighbours_(and_how_many_O_each_metal_has)": "Zn at 1.94 Å (3 O), Zn at 2.01 Å (4 O), In at 2.11 Å (5 O), In at 2.19 Å (6 O)", "from_the_defect_Å": 2.62, "in_the_perfect_film": "Zn at 1.94 Å (4 O), Zn at 2.07 Å (4 O), In at 2.12 Å (6 O), In at 2.14 Å (6 O)", "moved_from_there_Å": 0.19, "spin_in_s,_p_and_d": {"r²SCAN": "0.003 0.038 0.000", "LAK": "0.003 0.040 0.000", "HSE06": "0.004 0.035 0.000"}, "isotropic_coupling_MHz": {"r²SCAN": -29.7, "LAK": -30.4, "HSE06": -30.5}, "principal_values_MHz": {"r²SCAN": [-21.9, -22.2, -44.8], "LAK": [-23.0, -23.0, -45.3], "HSE06": [-23.1, -23.5, -45.0]}}, {"nucleus": "⁶⁷Zn of atom 61", "neighbours": "O at 1.86, 1.94 and 1.95 Å; nearest metal In at 2.90 Å", "from_the_defect_Å": 2.14, "in_the_perfect_film": "O at 1.93, 1.96, 2.01 and 2.07 Å; nearest metal In at 2.95 Å", "moved_from_there_Å": 0.19, "spin_in_s,_p_and_d": {"r²SCAN": "0.004 0.014 0.017", "LAK": "0.002 0.013 0.018", "HSE06": "0.006 0.015 0.013"}, "isotropic_coupling_MHz": {"r²SCAN": 18.8, "LAK": 9.1, "HSE06": 22.3}, "principal_values_MHz": {"r²SCAN": [12.6, 17.7, 26.0], "LAK": [2.6, 7.8, 17.0], "HSE06": [16.6, 20.6, 29.6]}}, {"nucleus": "¹⁷O of atom 90", "neighbours_(and_how_many_O_each_metal_has)": "Zn at 1.86 Å (3 O), In at 2.06 Å (5 O), In at 2.22 Å (6 O)", "from_the_defect_Å": 3.01, "in_the_perfect_film": "Zn at 1.93 Å (4 O), In at 2.04 Å (4 O), In at 2.18 Å (6 O)", "moved_from_there_Å": 0.24, "spin_in_s,_p_and_d": {"r²SCAN": "0.002 0.030 0.000", "LAK": "0.002 0.032 0.000", "HSE06": "0.002 0.027 0.000"}, "isotropic_coupling_MHz": {"r²SCAN": -13.1, "LAK": -14.4, "HSE06": -12.0}, "principal_values_MHz": {"r²SCAN": [-7.3, -7.3, -24.8], "LAK": [-8.5, -8.7, -26.0], "HSE06": [-6.6, -6.8, -22.6]}}, {"nucleus": "¹¹⁵In of atom 20", "neighbours": "O at 2.04, 2.11, 2.12, 2.14 and 2.28 Å; nearest metal Zn at 3.04 Å", "from_the_defect_Å": 2.24, "in_the_perfect_film": "O at 2.06, 2.12, 2.14, 2.19, 2.20 and 2.38 Å; nearest metal Zn at 3.03 Å", "moved_from_there_Å": 0.09, "spin_in_s,_p_and_d": {"r²SCAN": "0.000 0.001 0.005", "LAK": "-0.001 0.000 0.005", "HSE06": "0.001 0.002 0.004"}, "isotropic_coupling_MHz": {"r²SCAN": 13.9, "LAK": -27.8, "HSE06": 27.0}, "principal_values_MHz": {"r²SCAN": [6.9, 8.0, 26.9], "LAK": [-14.6, -33.7, -35.0], "HSE06": [19.1, 20.0, 42.0]}}, {"nucleus": "¹¹⁵In of atom 32", "neighbours": "O at 2.06, 2.14, 2.21, 2.25 and 2.26 Å; nearest metal Zn at 3.01 Å", "from_the_defect_Å": 3.97, "in_the_perfect_film": "O at 2.04, 2.13, 2.18, 2.21 and 2.32 Å; nearest metal Zn at 2.99 Å", "moved_from_there_Å": 0.06, "spin_in_s,_p_and_d": {"r²SCAN": "0.002 0.002 0.001", "LAK": "0.001 0.002 0.001", "HSE06": "0.002 0.001 0.001"}, "isotropic_coupling_MHz": {"r²SCAN": 46.9, "LAK": 38.2, "HSE06": 42.0}, "principal_values_MHz": {"r²SCAN": [44.7, 45.1, 50.8], "LAK": [36.0, 36.3, 42.4], "HSE06": [39.8, 40.2, 46.0]}}], "ESR_pattern's_standard_deviation_mT": {"whole": {"r²SCAN": 221.1, "LAK": 248.8, "HSE06": 239.3}, "without_the_nucleus_that_adds_most": {"r²SCAN": 7.6, "LAK": 7.4, "HSE06": 7.4}}, "run_times": ["r²SCAN single point with spin, and hyperfine couplings, in VASP (162 atoms): 1,283 s on 16 vCPUs (Intel Xeon).", "LAK single point with spin, and hyperfine couplings, in VASP (162 atoms): 2,060 s on 16 vCPUs (AMD EPYC).", "HSE06 single point with spin, and hyperfine couplings, in VASP (162 atoms): 3,518 s on 32 vCPUs (AMD EPYC)."]}